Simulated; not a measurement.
{"formula": "Ag2VF6", "space_group": "P4_2/mnm", "property": "dielectric response", "method": {"name": "r²SCAN+U (U = 1 eV on V) finite displacements for the vibrations and the Born charges, by forces and Berry phases, and HSE06 perturbation theory for the electronic permittivity, at 0 K, in its magnetic order", "program": "dft", "known_error": "In our tests of this method on magnetic insulators in which HSE06 gave a value, most of them with a U, the electronic permittivity was typically 5% from the measured one (12 crystals, whose mean errors reached 10%), and the static one typically 7% (15, many measured at room temperature, whose mean errors reached 21%)."}, "notes": ["Perturbation theory here doesn't take r²SCAN with spin, so the electronic permittivity is HSE06's, on the same structure.", "The indices and the reflectance, at normal incidence, hold well below the gap and above the vibrations, and the polarisability is by Clausius and Mossotti's relation. A single permittivity is a mean over directions, and the single index and the reflectance follow from the mean electronic permittivity. The principal indices are listed lowest first, and the birefringence is their spread.", "Tensors have x along a and y in the plane of a and b, and a Born tensor is that of the atom at its site's listed position, with a row for each direction of the field. An element's sites are numbered in the structure's order.", "The listed frequencies are harmonic, at Γ and transverse, with each degenerate set given once, and a negative one is imaginary. Stability away from Γ wasn't calculated.", "The remaining notes are on the crystal's structure and ground state.", "In our tests on five chlorides and bromides, the gap in r²SCAN with a U was up to 1.5 eV too narrow. We have tested no fluoride, whose gap may be several eV too narrow.", "r²SCAN+U can choose the wrong magnetic order, or give one to a crystal that really has none.", "A U can give moments to a compound with one d electron that really has none, as it does the metal SrVO₃, and VO₂, whose ions really pair."], "caution": "Some of these results are doubtful; see the notes after them.", "structure": {"cell": {"a": 5.137, "c": 10.299}, "sites": [["Ag", "4e", 0, 0, 0.3385], ["V", "2a", 0, 0, 0], ["F", "4f", 0.2487, 0.2487, 0], ["F", "8j", 0.3218, 0.3218, 0.3678]], "relaxed_in": "r²SCAN+U (U = 1 eV on V)", "starting_structure": "a calculated one from the Open Quantum Materials Database"}, "values": {"static_permittivity": null, "electronic_permittivity": 2.68, "ionic_permittivity": null, "refractive_index": 1.64, "principal_refractive_indices": [1.632, 1.638, 1.638], "birefringence": 0.006, "reflectance_below_the_gap": 0.058, "electronic_polarisability_Å3_per_formula_unit": 11.6, "static_permittivity_tensor": null, "electronic_permittivity_tensor": [[2.68, 0, 0], [0, 2.68, 0], [0, 0, 2.66]], "born_charges_e": [{"site": "Ag", "mean": 1.36, "tensor": [[1.29, 0.19, 0], [0.19, 1.29, 0], [0, 0, 1.49]]}, {"site": "V", "mean": 4.68, "tensor": [[4.76, 0.73, 0], [0.73, 4.76, 0], [0, 0, 4.52]]}, {"site": "F1", "mean": -1.27, "tensor": [[-1.55, -0.99, 0], [-0.99, -1.55, 0], [0, 0, -0.72]]}, {"site": "F2", "mean": -1.21, "tensor": [[-1.06, -0.46, -0.45], [-0.46, -1.06, -0.45], [-0.39, -0.39, -1.51]]}], "infrared_active_frequencies_cm-1": [34, 76, 111, 138, 202, 246, 261, 277, 332, 519, 524, 577], "permittivity_that_each_adds": null, "other_optical_frequencies_cm-1": [-39, -34, 6, 62, 70, 95, 103, 109, 137, 142, 147, 167, 230, 232, 240, 251, 274, 308, 320, 456, 457, 465, 591, 591, 613], "highest_polar_longitudinal_frequency_cm-1": 675}, "ground_state": {"method": "r²SCAN+U", "program": "dft", "energy_above_hull_meV_per_atom": 8, "magnetic_order": "antiferromagnetic", "kind_of_order_is_decided_in_this_method": false}, "notes_on_the_results": {"notes": ["The static permittivity is too unsure to count as a result. A vibration at Γ is imaginary, at 39i cm⁻¹, so in r²SCAN+U the crystal would distort, unless zero-point motion or heat holds it. The ions' response holds only at a minimum. Moving the atoms along the vibration at 39i cm⁻¹ would lower the space group to Pnnm. As calculated, the static permittivity would be 8.79 in the plane of a and b and 6.60 along c, with a mean of 8.06.", "The lowest optical vibration's kinetic energy is 100% F, and the highest one's 51% F and 48% V.", "By site, the lowest vibration's kinetic energy is 53% F2 and 47% F1.", "Where the gap without exact exchange is narrow or closed, as it is here, HSE06's electronic permittivity can be far off.", "The structure's symmetry forbids piezoelectricity.", "For comparison, the crystal was relaxed again and calculated wholly in PBEsol, with a U of 2.4 eV on V. Its volume there is 0.4% smaller. Its gap on the k-mesh is then 1.15 eV. That gives a mean electronic permittivity of 3.46 and a static one of 9.14, with the lowest vibration at 25i cm⁻¹. That relaxation, and any run in PBEsol with phonons or Berry phases, count in this record's times, but not in its values.", "The remaining notes are on the crystal's structure and ground state.", "The crystal lies 8 meV per atom above another structure of this formula, one from our own calculations in space group P-1.", "The magnetic order is undecided, since the lowest states are too close to rank with confidence.", "The gap depends on the order: in r²SCAN+U and on the same k-points, another state, with a net moment of 1.0 μB per formula unit, has a gap that is 0.08 eV narrower."]}, "run_times": {"this_property": ["r²SCAN+U finite-difference Γ-point phonons with their ground state, 2 runs (18 atoms, spin-polarised): 16 min (100 k-points) and 36 min (384 k-points) on 16 vCPUs (Intel Xeon).", "r²SCAN+U single point with Berry-phase polarisation, 13 runs (18 atoms, 256 k-points, spin-polarised): 22 s to 3.6 min each on 16 vCPUs (Intel Xeon), summing to 16 min.", "HSE06 single point (18 atoms, 36 k-points, spin-polarised): 2.9 min on 16 vCPUs (Intel Xeon).", "HSE06 DFPT permittivity and Born charges with their ground state (18 atoms, 36 k-points, further k-points of its own for the field's response, spin-polarised): 5.9 min on 32 vCPUs (Intel Xeon).", "PBEsol+U single point, 4 runs (18 atoms, spin-polarised): from 9 s (18 k-points, light settings) to 15 s (75 k-points) on 4 vCPUs (AMD EPYC), summing to 52 s.", "PBEsol+U search for the lowest filling of the orbitals, 2 runs (18 atoms, 8 k-points, spin-polarised, light settings): 7 to 33 s each on 4 vCPUs (AMD EPYC).", "PBEsol+U relaxation, 2 runs (18 atoms, spin-polarised): 12 s (150 k-points, 2 steps) and 18 s (75 k-points, 7 steps) on 16 vCPUs (AMD EPYC).", "PBEsol+U single point with band energies, 3 runs (18 atoms, 150 k-points, spin-polarised): from 15 s (bands at 51 k-points) to 20 s (bands at 45 k-points) on 16 vCPUs (AMD EPYC), summing to 53 s.", "PBEsol+U DFPT Γ-point phonons, permittivity and Born charges with their ground state (18 atoms, 100 k-points, further k-points of its own for the field's response, spin-polarised): 2.8 min on 16 vCPUs (Intel Xeon).", "Together these used 23 vCPU-hours."]}}